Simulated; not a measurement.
{"formula": "Li2MgVO4", "space_group": "P2/m", "property": "refractive index and optical absorption", "method": {"name": "r²SCAN+U by independent particles, moved to HSE06's gap, without excitons, local fields, phonons or spin–orbit coupling", "program": "dft", "known_error": "We have no test on magnets, and in our tests on 54 other crystals with direct gaps over 1.2 eV, it missed the refractive index measured below the gap by 3% on average."}, "notes": ["The onsets share the error of HSE06's gap. In our tests on seven magnetic oxides of Ti or V, HSE06's gap was 0.9 to 2.2 eV wider than the measured one.", "The remaining notes are on the crystal's structure and ground state.", "r²SCAN+U can choose the wrong magnetic order, or give one to a crystal that really has none.", "A U can give moments to a compound with one d electron that really has none, as it does the metal SrVO₃, and VO₂, whose ions really pair."], "caution": "Some of these results are doubtful; see the notes after them.", "values": {"refractive_index_at_long_wavelengths": 1.99, "electronic_permittivity": 3.97, "refractive_index_at_589_nm": 2.05, "refractive_index_at_589_nm_by_polarisation": {"at 47° from c": 1.9, "along b": 2.02, "at 29° from a": 2.2}, "birefringence_at_long_wavelengths": 0.267, "birefringence_at_589_nm": 0.302, "abbe_number": 25, "onset_of_direct_absorption_at_1_per_μm_eV": 3.41, "onset_above_band_gap_eV": 0.37, "onset_of_direct_absorption_at_10_per_μm_eV": 4.78, "direct_absorption_at_589_nm_per_μm": 0, "efficiency_of_an_ideal_solar_cell_0.5_μm_thick_by_direct_absorption_percent": 1.2}, "structure": {"cell": {"a": 5.032, "b": 2.938, "c": 5.027, "beta": 108.44}, "sites": [["Li", "1a", 0, 0, 0], ["Li", "1e", 0.5, 0.5, 0], ["Mg", "1f", 0, 0.5, 0.5], ["V", "1g", 0.5, 0, 0.5], ["O", "2m", 0.2643, 0, 0.7194], ["O", "2n", 0.2662, 0.5, 0.2676]], "relaxed_in": "r²SCAN+U (U = 1 eV on V)", "starting_structure": "a calculated one from the Alexandria database"}, "ground_state": {"method": "r²SCAN+U", "program": "dft", "energy_above_hull_meV_per_atom": 43, "magnetic_order": "antiferromagnetic"}, "notes_on_the_results": {"notes": ["Every transition is moved up by 1.65 eV, which makes the least direct gap 3.15 eV, as in HSE06. The band gap in HSE06 is 3.05 eV, and without phonons nothing is absorbed between the two.", "The transition across r²SCAN+U's least direct gap is forbidden or nearly so: its Kane energy 2|p|²/m is under 0.01 eV. No transition at that point up to 3.0 eV higher has a mean Kane energy of 1 eV.", "Some polarisation reaches 1 per μm at 3.17 eV, but from 4.05 to 4.60 eV none does, and only at 4.69 eV do they all. The first polarisation lies at 11° from a and the last at 54° from a, 65° apart. In between, the strongest absorption falls back to 0.07 per μm, at 3.85 eV.", "Up to 10 eV, the mean ε₂, smoothed by 0.1 eV, has peaks of 3.5 at 5.1 eV, 4.7 at 5.7 eV, 5.7 at 7.8 eV and 5.1 at 8.6 eV.", "Sunlight (AM1.5G) offers 1.6 mA/cm² above the band gap of 3.05 eV, of which a film 500 nm thick on a mirror, with no reflection at its front, absorbs 0.5 by direct transitions. With only the radiative loss of a perfect absorber with that gap, a film's efficiency would be 1.2%. That is as uncertain as the absorption near the edge.", "The shift exceeds the gap that it corrects, so the strength of the absorption near the edge is uncertain. Where that absorption is strong, the index is uncertain too, even at long wavelengths. In a magnet one shift for all transitions is crude, and those within an ion's own shell, which colour many such crystals, are missing.", "A weaker band lies below the main absorption, and the onset at 1 per μm may be either's."]}, "run_times": {"this_property": ["HSE06 single point with band energies (16 atoms, 48 k-points, bands at 1 k-point, spin-polarised): 37 s on 16 vCPUs (Intel Xeon).", "r²SCAN+U single point with independent-particle optics (16 atoms, 270 k-points, 100 bands, k·p interpolation between the k-points, spin-polarised): 61 s on 16 vCPUs (Intel Xeon).", "r²SCAN+U single point with independent-particle optics (16 atoms, 270 k-points, 1 k-point for the optics, 30 empty bands, spin-polarised): 34 s on 16 vCPUs (Intel Xeon).", "Together these used 35 vCPU-minutes."]}}